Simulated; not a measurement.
{"formula": "ZrAuGaSn", "space_group": "Pmmm", "property": "optical response and colour of a metal", "method": {"name": "r²SCAN", "program": "dft", "known_error": "In our tests on 21 metals, its reflectance near 633 nm missed the measured one by 4 percentage points in the median, but by 19 to 28 in copper, TiN and AuAl₂, and in an earlier test by 38 in VN."}, "notes": ["The spectrum is that of independent particles, without local fields or spin–orbit coupling. The free electrons' damping isn't calculated, but taken as 0.1 eV. The transitions between bands are smeared by 0.1 eV, and their lifetimes, which would smooth peaks and dips, are left out.", "A reflectance is a flat surface's at normal incidence, and the colour is that of its mirror reflection in daylight. They and ε are means over polarisations. The film is free-standing and has that mean ε, and the sunlight is AM1.5G. The sphere is far smaller than the wavelength, and a value for a range is a mean over photon energy. The dip is the lowest clear local minimum from 390 to 750 nm, and its place is only rough.", "r²SCAN puts the filled d bands of Au too high, so any transitions from them begin too low, in a true metal by some tenths of an eV.", "The lowest plasmon is taken as the first energy at which ε₁ rises through zero with an ε₂ under 2, or under 5 if that zero is sharp. The strongest peak of energy loss can lie far higher. Over 8 eV ε₁ often grazes zero, so the plasmon can be many eV wide, and another zero could have counted. Its energy hasn't been tested against measurement.", "The remaining notes are on the crystal's structure and ground state.", "r²SCAN puts grey tin, the reference for Sn, about 0.1 eV per atom too far below white tin, the metal (against the real difference in Mehl et al., arXiv:2010.07168). So a metal's formation energy can be about 0.1 eV too high for each Sn atom, as our fit to measured intermetallics also finds, with a wide scatter. That changes its energy above the hull only where elemental Sn is a competing phase."], "values": {"unscreened_plasma_energy_of_free_electrons_eV": 5.39, "least_unscreened_plasma_energy_over_polarisations_eV": 4.74, "polarisation_of_plasmon_and_onset": "along a", "lowest_plasmon_eV": 14.15, "interband_onset_eV": null, "reflectance_percent": {"450 nm": 58, "550 nm": 56, "633 nm": 52, "650 nm": 52}, "permittivity_at_633_nm": {"ε1": 5.4, "ε2": 23}, "dip_in_reflectance": {"wavelength_nm": 660, "reflectance_percent": 52}, "interband_ε2": {"0.5 eV": 58, "0.75 eV": 31, "1 eV": 24, "1.25 eV": 23, "1.5 eV": 22, "2 eV": 23, "3 eV": 17, "5 eV": 10}, "colour_CIELAB": {"L*": 79, "a*": -2, "b*": -3, "C*": 3}, "sunlight_absorbed_by_an_opaque_piece_percent": 40, "daylight_through_a_10_nm_film_percent": 17, "width_of_hyperbolic_range_eV": 0.0, "absorption_of_a_small_sphere_in_water_um2_per_um3": {"400 to 700 nm": 12, "700 to 1350 nm": 5.9}, "mean_interband_ε2_from_800_to_2500_nm": 28}, "structure": {"cell": {"a": 4.061, "b": 4.245, "c": 4.472}, "sites": [["Zr", "1a", 0, 0, 0], ["Au", "1g", 0, 0.5, 0.5], ["Ga", "1f", 0.5, 0.5, 0], ["Sn", "1d", 0.5, 0, 0.5]], "relaxed_in": "r²SCAN", "starting_structure": "a calculated one from the Alexandria database"}, "ground_state": {"method": "r²SCAN", "program": "dft", "energy_above_hull_meV_per_atom": 81, "magnetic_order": "none"}, "notes_on_the_results": {"notes": ["The free electrons' plasma energy is 5.39 eV (6.1 along a, 5.2 along b and 4.7 along c). The plasmon is given for light polarised along a, where the crystal conducts best. That polarisation's ε₁ first rises through zero at 1.75 eV, but with an ε₂ of 16 that is too damped to count as a plasmon. The lowest zero that is sharp, or has little loss, is the plasmon at 14.15 eV.", "For light polarised along a, the ε₂ of the transitions between bands is already over 1 at 0.3 eV, the lowest energy that is looked at, so no onset is given. A clear window, in which it stays under 1 just above the plasmon, is looked for only where the plasmon lies under 5 eV.", "At 633 nm, depending on the polarisation, it reflects 46% along a, 56% along b and 55% along c, a contrast of 9 points by the unrounded values.", "The absorption of a small sphere of it in water has no strong, clear peak between 0.5 and 5 eV, but rises to 53 μm² per μm³ by 5 eV. The sphere's plasmon needs ε₁ near −3.5 and a small ε₂.", "From 3.36 eV to 4.00 eV, ε₁ is negative for one polarisation and positive for another, and that is the widest of several such stretches. But to count as hyperbolic it has to be larger in size than ε₂ in both, and no such range is 0.05 eV wide. Within that stretch it comes nearest at 3.72 eV, where ε is 1.9 + 14i along a, −4.7 + 15i along b and −2.6 + 11i along c."]}, "run_times": {"this_property": ["r²SCAN single point with independent-particle optics (4 atoms, 784 k-points, 392-point k-mesh for the optics, 58 bands, k·p interpolation between the k-points): 36 s on 4 vCPUs (AMD EPYC)."]}}